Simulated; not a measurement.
{"formula": "Sr2Au4Ga3Sn", "space_group": "P-4m2", "property": "orbital make-up of the electronic states", "method": {"name": "r²SCAN, with Löwdin's projections of the states", "program": "our DFT code", "known_error": "In our tests on 61 crystals, our DFT code and VASP agreed within 0.05 eV on a centre and 1 point on a share nine times in ten, but another choice of orbitals often changes a share by 10 to 60% of itself, and typically moves a centre by 0.1 eV, or by 0.3 for an early metal's d and 0.7 for a metal's p."}, "notes": ["Our DFT code projects the states on free atoms' orbitals, made orthogonal by Löwdin's method, and our own script averages over energy, so counts and shares are approximate.", "A shell's centre is the mean energy of the middle 80% of its filled states, over all its element's atoms, and its marks are the means around their 10% and 90% points. Its count includes its share of the bonds, so a formally empty shell has one too.", "Energies are from the Fermi level, and states are counted down to −12 eV, or −17 for Ga 4s, Ga 4p, Sn 5s and Sn 5p. A shell may have gaps between its marks, so its centre is a mean and needn't be a level. Weight in a distant band can pull a mark far out, and the centre too.", "Densities of states are of both spins, and are converged to about 5%, except beside narrow peaks and in dips. Those at the Fermi level are averaged over about 0.1 eV, so beside a steep edge they take in its tail.", "The rest of the states lies in shells that aren't named, such as most elements' outer s, or in no orbital, as between the atoms. Most metals' empty p shells aren't projected on, so their neighbours' counts and shares take in part of that weight.", "The empty d shell of Sr is projected on for the shares, and not for the counts.", "The d shell of Sr is wide enough to take in part of the neighbours' states, so its weight at the Fermi level can be too high.", "These states are calculated without spin–orbit coupling, which would split Au 5d and Sn 5p."], "values": {"filled_shells": {"Au 5d": {"electrons_per_atom": 9.6, "centre_eV": -5.07, "lower_mark_eV": -6.1, "upper_mark_eV": -3.8}, "Ga 4s": {"electrons_per_atom": 1.5, "centre_eV": -6.33, "lower_mark_eV": -9.0, "upper_mark_eV": -1.5}, "Ga 4p": {"electrons_per_atom": 2.5, "centre_eV": -3.03, "lower_mark_eV": -6.6, "upper_mark_eV": -0.4}, "Sn 5s": {"electrons_per_atom": 1.5, "centre_eV": -7.5, "lower_mark_eV": -9.9, "upper_mark_eV": -2.3}, "Sn 5p": {"electrons_per_atom": 3.0, "centre_eV": -3.21, "lower_mark_eV": -6.9, "upper_mark_eV": -0.6}}, "states_at_the_fermi_level_per_eV_per_atom": 0.39, "mean_states_per_eV_per_atom_in_ranges_from_the_fermi_level": {"−1.5 to 0 eV": 0.39, "−0.3 to 0 eV": 0.41, "0 to 0.3 eV": 0.41, "0 to 1.5 eV": 0.36}, "shares_at_the_fermi_level_percent": {"Ga 4p": 41, "Sr 4d": 22, "Au 5d": 10, "Sn 5p": 9, "Ga 4s": 6, "Sn 5s": 1, "the rest": 10}, "states_at_the_fermi_level_per_eV_per_atom_of_its_element": {"Sr 4d": 0.43, "Au 5d": 0.099, "Ga 4s": 0.073, "Ga 4p": 0.53, "Sn 5s": 0.058, "Sn 5p": 0.34}}, "structure": {"cell": {"a": 4.547, "c": 10.776}, "sites": [["Sr", "2g", 0, 0.5, 0.2424], ["Au", "1a", 0, 0, 0], ["Au", "1b", 0.5, 0.5, 0], ["Au", "2g", 0, 0.5, 0.6443], ["Ga", "1c", 0.5, 0.5, 0.5], ["Ga", "2g", 0, 0.5, 0.8809], ["Sn", "1d", 0, 0, 0.5]], "relaxed_in": "r²SCAN", "starting_structure": "a calculated one from the Alexandria database"}, "ground_state": {"method": "r²SCAN", "program": "our DFT code", "energy_above_hull_meV_per_atom": 4, "magnetic_order": "none"}, "notes_on_the_results": {"notes": ["Within 1.5 eV of the Fermi level the density of states, per eV and atom and averaged over about 0.1 eV, is highest (0.46) at −0.35 eV. Within 1.5 eV of the Fermi level it is lowest (0.31) at +1.25 eV."]}, "run_times": {"this_property": ["Our DFT code, r²SCAN single point with density of states, 2 runs (10 atoms, 256 k-points, 1,350-point k-mesh for the density of states): 39 to 49 s each on 16 vCPUs (AMD EPYC).", "Of these, the runs added for the analysis of the shells (methods run: r²SCAN) used 10 vCPU-minutes.", "Of these, the runs added for the analysis of the Fermi level (methods run: r²SCAN) used 13 vCPU-minutes.", "A calculation may also rest on runs that weren't added for it."]}}